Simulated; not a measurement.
{"what": "The passage of one Na atom through monolayer 1H-MoS₂ with no defect.", "series": ["Metals through monolayer 1H-MoS₂ with no defect (the metal changes)", "Na through monolayer 1H-MoS₂ with no defect, under biaxial tension (the strain changes)", "Na through openings in monolayer 1H-MoS₂ (the opening changes)", "Na through sheets with no defect (the sheet changes)"], "method": "Plane-wave PAW DFT in our DFT code, with a smooth cutoff about 450 eV, Gaussian smearing of 0.01 eV, a dipole correction and a search for lower electronic states at each minimum and top. Structures, and every value that names no other method, are from r²SCAN+rVV10 on Γ alone, at its own lattice constant. The values of HSE06+rVV10, rev-vdW-DF2, RPBE are single points at those structures, and not their own minima or saddles. HSE06's rVV10 has our DFT code's own fitted damping. RPBE has no dispersion. Each value under energies includes the change that r²SCAN+rVV10 gave on a Γ-centred 3×3 k-mesh. The periodic cell is neutral, with one guest, and the sheet free-standing, with no substrate, metal film or field. Energies are static, with no zero-point or thermal terms, and with collinear spin and no spin–orbit coupling.", "search": "The learned potential PET-MAD-S 1.6 proposed the structures: it dropped the atom on up to ten spots of each face (or of one, where they're alike) and put it at 16 random places in the sheet, all within 2.4 Å of the cell's middle, and relaxed 8 ways through, of which 3 had their minima relaxed in DFT. The minima and tops given here were then relaxed in r²SCAN+rVV10, with every atom free and the cell fixed, the tops by a climbing elastic band. The atom was also dropped on any of the usual sites that those lacked in r²SCAN+rVV10 itself. The path is the lowest over all those hops, which may be joined through copies by symmetry. Hops that looked far lower than the highest weren't climbed. No path was tried on which the atom stays behind in place of one of the sheet's, so a lower route may exist. The landings and the path were chosen on the coarser k-mesh. In choosing the deepest minimum, one more within 0.15 eV of the lowest was also compared on the finer one.", "lab_check": "The barriers are unchecked, as we found no measured one for a metal's passage through a known opening. Against related measurements, mostly on supported sheets or bulk crystals, r²SCAN+rVV10 missed two of our marks. Taking a top under the free atom's energy plus 0.3 eV as passable, it gave 4 of 5 reported outcomes (3 of them inferred with DFT's help), but not the only one that was blocked, Au at bilayer silica. For K on graphene it gave a binding 46% (0.46 eV) stronger, and a height just over 7% lower, than those on graphite, against marks of 25% and 7%. It met our marks on 6 bond lengths in graphene's holes (1.2% off on average; 4 are EXAFS fits of N-doped carbon powders) and on adatoms' sites and magnetism (5 of 6 right, but not Co's site).", "known_errors": "The search can miss a lower path or minimum. A second one, with other random starts and twice the effort, moved 5 of 58 random cases' barriers by over 0.1 eV: one down by 0.4 eV (53%), and four up by 8 to 14%. Another learned potential led DFT to a barrier over 0.1 eV lower in 2 of 27 (by 4 to 5%), and to such a deeper minimum in 1 of 28 (by 7% of its binding). Cells about twice as large moved 10 barriers by 0.05 eV on average (1.5% of their mean, but 45% of the smallest), and their binding energies by up to 7%, though the cases that depend most on the k-mesh weren't among them. In 4 cases VASP, on the same structures, differed by up to 0.02 eV in the barrier (at most 8%) and up to 0.13 eV in the binding energy (29% of that one).", "definitions": "A minimum counts if the guest has pulled none of the sheet's atoms from its place, or else only where no other was found. A landing is the lowest such one that an atom dropped from that side relaxed into, which can lie within the sheet, or at which the proposed paths stopped at over 2.1 Å from the middle on that side, if the way from there has the same top. A barrier is the path's top over that landing, so it leaves out the energy to get away again afterwards. The binding energy is the free atom's and the empty sheet's, less that of the deepest minimum that counts, which needn't lie on the path. A height is over the sheet's middle plane, as that lies about the atom. The solid metal is bcc Na.", "empty_sheet": {"cell": "Mo27S54", "unstrained_lattice_constant_A": 3.172, "faces_are_alike": true, "widest_straight_channel_radius_to_the_nuclei_A": 1.83, "cell_moment_muB": {"r²SCAN+rVV10": 0.0, "HSE06+rVV10": 0.0, "rev-vdW-DF2": 0.0, "RPBE": 0.0}, "highest_filled_and_lowest_empty_level_from_the_upper_vacuum_eV": {"r²SCAN+rVV10": [-6.17, -4.39], "HSE06+rVV10": [-6.45, -4.27]}}, "free_atom_moment_muB": {"r²SCAN+rVV10": 1.0, "HSE06+rVV10": 1.0, "rev-vdW-DF2": 1.0, "RPBE": 1.0}, "energies": {"barrier_from_above_eV": {"r²SCAN+rVV10": 8.12, "HSE06+rVV10": 7.9, "rev-vdW-DF2": 7.98, "RPBE": 8.15}, "binding_energy_eV": {"r²SCAN+rVV10": 1.5, "HSE06+rVV10": 1.46, "rev-vdW-DF2": 1.19, "RPBE": 0.87}, "top_over_the_free_atom_eV": {"r²SCAN+rVV10": 6.63, "HSE06+rVV10": 6.43, "rev-vdW-DF2": 6.79, "RPBE": 7.28}, "deepest_minimum_over_the_solid_metal_eV": {"r²SCAN+rVV10": -0.36}, "top_over_the_solid_metal_eV": {"r²SCAN+rVV10": 7.76}}, "agreement": {"barrier_from_above": "The 4 functionals span 0.25 eV (3% of r²SCAN+rVV10's value), and agree on the sign.", "binding_energy": "The 4 functionals span 0.63 eV (42% of r²SCAN+rVV10's value), and agree on the sign.", "top_over_the_free_atom": "The 4 functionals span 0.85 eV (13% of r²SCAN+rVV10's value), and agree on the sign."}, "rates": {"about": "log₁₀ of the passages a second of an atom at the upper landing, by Arrhenius's law with an assumed, and not calculated, attempt frequency of 10¹³ per second. It leaves out getting away on the far side, and the atom's leaving by easier ways.", "at_100_C": {"r²SCAN+rVV10": -96.7, "HSE06+rVV10": -93.7, "rev-vdW-DF2": -94.8, "RPBE": -97.1, "spread_in_decades": 3.4}, "at_400_C": {"r²SCAN+rVV10": -47.8, "HSE06+rVV10": -46.1, "rev-vdW-DF2": -46.7, "RPBE": -48.0, "spread_in_decades": 1.9}}, "landing_from_above": {"height_A": 3.59, "nearest_neighbours_A": {"S": [2.76, 2.76, 2.76]}, "guest_hirshfeld_moment_muB": 0.0, "guest_bader_charge_e": 0.91, "largest_move_of_a_sheet_atom_A": 0.02, "cell_moment_muB": {"r²SCAN+rVV10": 1.0, "HSE06+rVV10": 1.0, "rev-vdW-DF2": 1.0, "RPBE": 1.0}, "about_the_moments": "On the finer k-mesh r²SCAN+rVV10 gives the cell 0.56 μB, so these moments, and the splitting of any levels, come partly from the coarser one.", "highest_filled_and_lowest_empty_level_from_the_upper_vacuum_eV": {"r²SCAN+rVV10": [-3.65, -3.57], "HSE06+rVV10": [-3.75, -3.46]}}, "top_of_the_path": {"height_A": 0.0, "nearest_neighbours_A": {"Mo": [2.27, 2.78, 2.84, 3.23, 3.4], "S": [2.37, 2.37, 2.89, 2.89]}, "guest_hirshfeld_moment_muB": 0.01, "guest_bader_charge_e": 0.78, "sheet_bonds_opened": ["Mo–S from 2.40 to 4.28 Å", "Mo–S from 2.40 to 4.28 Å"], "sheet_bonds_made": ["Mo–S from 3.98 to 2.48 Å", "Mo–S from 3.98 to 2.48 Å"], "largest_move_of_a_sheet_atom_A": 1.6, "cell_moment_muB": {"r²SCAN+rVV10": 1.0, "HSE06+rVV10": 1.0, "rev-vdW-DF2": 1.0, "RPBE": 1.0}, "highest_filled_and_lowest_empty_level_from_the_upper_vacuum_eV": {"r²SCAN+rVV10": [-5.56, -5.21], "HSE06+rVV10": [-5.84, -5.07]}, "energy_of_bending_the_sheet_alone_eV": 7.36}, "path": {"about": "From above to below, in r²SCAN+rVV10, without the finer mesh. Energies count from the landing from above, and the images' include the smearing's entropy.", "steps": [{"minimum_eV": 0.0, "height_A": 3.59, "nearest_neighbours_A": {"S": [2.76, 2.76, 2.76]}}, {"hop": "not climbed, as it looked far lower than the highest"}, {"minimum_eV": 0.03, "height_A": 3.6, "nearest_neighbours_A": {"S": [2.76, 2.77, 2.77]}}, {"hop": "a copy of another by symmetry", "top_eV": 8.18, "images_height_A": [3.6, 3.62, 3.08, 2.25, 1.02, 0.0, -1.27, -2.76, -3.59], "images_eV": [0.03, 0.02, 1.45, 5.68, 7.68, 8.18, 7.38, 2.85, 0.0], "images_cell_moment_muB": [1.0, 1.0, 1.0, 1.0, 1.0, 1.0, 1.0, 1.0, 1.0]}, {"minimum_eV": 0.0, "height_A": -3.59, "nearest_neighbours_A": {"S": [2.76, 2.76, 2.76]}}], "higher_paths_tops_eV": [8.37, 8.37]}, "structures": {"about": "Cartesian positions in Å, from r²SCAN+rVV10, of the guest and of 24 of the sheet's atoms about its way.", "cell": [[14.276, 8.242, 0.0], [-14.276, 8.242, 0.0], [0.0, 0.0, 17.0]], "empty": ["Mo 4.76 -0.92 0.00", "Mo 3.17 1.83 0.00", "S 4.76 0.92 1.56", "S 4.76 0.92 -1.56", "Mo 0.00 1.83 0.00", "S 1.59 0.92 1.56", "S 1.59 0.92 -1.56", "S 0.00 3.66 1.56", "S 0.00 3.66 -1.56", "S 3.17 3.66 1.56", "S 3.17 3.66 -1.56", "Mo 0.00 -3.66 0.00", "Mo -1.59 -0.92 0.00", "S 0.00 -1.83 1.56", "S 0.00 -1.83 -1.56", "Mo 3.17 -3.66 0.00", "Mo 1.59 -0.92 0.00", "S 3.17 -1.83 1.56", "S 3.17 -1.83 -1.56", "S -3.17 -1.83 1.56", "S -3.17 -1.83 -1.56", "Mo -3.17 1.83 0.00", "S -1.59 0.92 1.56", "S -1.59 0.92 -1.56"], "landing_from_above": ["Na 1.58 -0.91 3.59", "Mo 4.77 -0.91 0.00", "Mo 3.19 1.84 0.00", "S 4.77 0.92 1.56", "S 4.77 0.92 -1.55", "Mo -0.01 1.84 0.00", "S 1.59 0.94 1.55", "S 1.59 0.92 -1.54", "S -0.01 3.67 1.55", "S 0.00 3.66 -1.55", "S 3.18 3.67 1.55", "S 3.18 3.66 -1.55", "Mo 0.00 -3.68 0.00", "Mo -1.60 -0.91 0.00", "S -0.02 -1.84 1.55", "S 0.00 -1.84 -1.54", "Mo 3.17 -3.68 0.00", "Mo 1.59 -0.92 0.00", "S 3.19 -1.84 1.55", "S 3.18 -1.83 -1.54", "S -3.18 -1.83 1.55", "S -3.18 -1.83 -1.55", "Mo -3.18 1.83 0.00", "S -1.60 0.92 1.56", "S -1.59 0.92 -1.55"], "top_of_the_path": ["Na 1.64 -0.25 0.00", "Mo 4.80 -0.92 0.00", "Mo 3.20 2.06 0.00", "S 4.70 0.94 1.54", "S 4.70 0.94 -1.54", "Mo 0.02 2.08 0.00", "S 1.56 1.41 1.70", "S 1.56 1.41 -1.69", "S -0.02 3.87 1.57", "S -0.02 3.87 -1.57", "S 3.19 3.85 1.57", "S 3.19 3.85 -1.57", "Mo -0.41 -3.87 0.00", "Mo -1.68 -0.95 0.00", "S -0.14 -1.97 1.56", "S -0.14 -1.96 -1.56", "Mo 3.60 -3.88 0.00", "Mo 1.59 -2.52 0.00", "S 3.31 -2.00 1.58", "S 3.31 -2.00 -1.57", "S -3.23 -1.86 1.56", "S -3.23 -1.86 -1.56", "Mo -3.12 1.84 0.00", "S -1.51 0.93 1.52", "S -1.51 0.93 -1.52"]}, "run_times": ["relaxation with r²SCAN+rVV10 in our DFT code (3 atoms): 6 s on 8 vCPUs (AMD EPYC).", "starting structures, relaxed by the learned potential PET-MAD-S 1.6 (81 atoms): 48 s on 4 vCPUs (AMD EPYC).", "r²SCAN+rVV10 relaxations in our DFT code, with searches for lower electronic states, 8 runs (81 to 82 atoms): 88 to 2,444 s each on 16 vCPUs (AMD EPYC, Intel Xeon).", "a search for resting places and paths, by the learned potential PET-MAD-S 1.6 (82 atoms): 1,150 s on 8 vCPUs (AMD EPYC).", "r²SCAN+rVV10 climbing elastic band in our DFT code, with a search for lower electronic states at its top, 3 runs (82 atoms): 1,022 to 1,728 s each on 16 vCPUs (AMD EPYC, Intel Xeon).", "single points in our DFT code, with searches for lower electronic states, by r²SCAN+rVV10, rev-vdW-DF2, RPBE, 5 runs (1 to 82 atoms): 30 to 2,579 s each on 16 vCPUs (AMD EPYC, Intel Xeon, Intel Xeon 6975P-C).", "HSE06+rVV10 single point in our DFT code, started from r²SCAN+rVV10's, with searches for lower electronic states, 4 runs (1 to 82 atoms): 17 to 101 s each on one H200.", "single points in our DFT code, with searches for lower electronic states, by r²SCAN+rVV10 (81 atoms): 379 s on 16 vCPUs (Intel Xeon).", "r²SCAN+rVV10 relaxation of the solid metal in our DFT code (1 atoms): 9 s on 8 vCPUs (AMD EPYC)."]}